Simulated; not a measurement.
{"formula": "YMnPdSi2", "space_group": "I-4m2", "property": "altermagnetism and spin splitting", "method": {"name": "r²SCAN", "program": "dft", "known_error": "Its classing of a given order agreed with a second analysis for all 137 antiferromagnets in our tests, so it is as sure as the calculated order and structure."}, "notes": ["In the calculated order, spins are opposed in half of the Mn–Mn pairs at 4.04 Å and in half at 5.71 Å. The real crystal's pattern can be another.", "The remaining notes are on the crystal's structure and ground state.", "r²SCAN can give a metal moments that are too large, or that the real one lacks, and can choose the wrong order."], "caution": "The crystal's structure or ground state is in some doubt; see the notes after the results.", "values": {"is_altermagnet": false, "largest_spin_moment_within_a_sphere_μB": 3.54}, "structure": {"cell": {"a": 4.039, "c": 10.401}, "sites": [["Y", "2a", 0, 0, 0], ["Mn", "2c", 0, 0.5, 0.25], ["Pd", "2d", 0, 0.5, 0.75], ["Si", "4e", 0, 0, 0.3873]], "relaxed_in": "r²SCAN", "starting_structure": "a calculated one from the Open Quantum Materials Database"}, "ground_state": {"method": "r²SCAN", "program": "dft", "energy_above_hull_meV_per_atom": 0, "magnetic_order": "antiferromagnetic"}, "notes_on_the_results": {"notes": ["It isn't an altermagnet, since a translation takes one spin's atoms to the other's, which makes the two spins' bands the same at every k-point. None of the orders that were searched is one.", "The remaining notes are on the crystal's structure and ground state.", "In its magnetic order, a distortion strains the crystal by up to 0.5%, which is averaged out in the structure that is given."]}}